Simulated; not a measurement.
{"formula": "Y2(CO3)3", "space_group": "I2_13", "property": "point defect", "of": {"defect": "Cl on O's site", "site": ["O", "12b", 0.4778, 0, 0.25]}, "method": {"name": "HSE06 supercell at one k-point, with the atoms held where r²SCAN left them after a search in PBEsol, and corrected for its size", "program": "VASP 6.6.1, with our DFT code for the band gap and the permittivities, and pydefect 0.10.1 for the correction"}, "notes": ["The study in r²SCAN has these doubts. A charge more negative than −1 would be unusual for this defect, and isn't counted. Its last electrons may be trapped on the host's atoms beside it. Whether a charge more negative than −1 is stable isn't known, since that turns on an energy that this method can't give. The hybrid ran only on its structures, so a level beside a charge of −2 isn't settled here either.", "Only the nearest neighbours are listed, so longer bonds may be left out.", "The remaining notes are on the crystal's structure and ground state.", "The gap in r²SCAN is typically 20 to 30% too narrow, by our tests."], "caution": "Some of these results are doubtful; see the notes after them.", "values": {"host_band_gap_eV": 7.73, "stable_charges": [1, 0, -1], "further_charges_may_be_stable": true, "transition_levels": [{"charges": "+1/0", "above_valence_band_eV": 4.45, "below_conduction_band_eV": 3.28}, {"charges": "0/-1", "above_valence_band_eV": 4.57, "below_conduction_band_eV": 3.16}]}, "structure": {"cell": {"a": 9.12}, "sites": [["Y", "8a", 0.0281, 0.0281, 0.0281], ["C", "12b", 0.3371, 0, 0.25], ["O", "12b", 0.4778, 0, 0.25], ["O", "24c", 0.0032, 0.3723, 0.2694]], "relaxed_in": "r²SCAN", "starting_structure": "a guess, made by putting other elements into another crystal's structure, and relaxing or resizing it with learned potentials"}, "ground_state": {"method": "r²SCAN", "program": "our DFT code", "energy_above_hull_meV_per_atom": 0, "magnetic_order": "none"}, "notes_on_the_results": {"notes": ["Charges from +1 to −3 were calculated, in a supercell of 112 atoms whose images lie 12.9 Å apart. There, at one mean-value k-point, away from Γ, VASP relaxed 19 defect structures with PBEsol, and then, with r²SCAN, the best at each charge that the defect held. A relaxation stops, often at its first step in the second functional, once it is predicted to gain under 4 meV more in the first or 8 meV in the second, and that gain is counted. One that runs out of steps may have up to 50 meV left. The size correction (after Kumagai and Oba) uses a static permittivity of 7.4. Of two sites it is on the one that is lowest at a charge of +1, by 0.53 eV in PBEsol. Its other charges were started only there, and on another site its levels may differ.", "VASP then ran HSE06 on five of the defect's structures and on the perfect cell, with the atoms held. Those are the states that were stable in r²SCAN or might become so, and the hybrid hasn't tested any other charge. The valence-band top is the perfect cell's highest level, moved by r²SCAN's step from its k-point to the true top, and the gap of 7.7 eV is HSE06's by our DFT code.", "As the Fermi level rises through the gap, the defect's charge seems to go from +1 to 0, then −1, then −2, then −3. (+1/0) lies 4.45 eV above the valence-band top and 3.28 eV below the conduction-band bottom. (0/−1) lies 4.57 eV above the valence-band top and 3.16 eV below the conduction-band bottom. (−1/−2) isn't settled, and came out 6.28 eV above the valence-band top and 1.45 eV below the conduction-band bottom. (−2/−3) isn't settled, and came out 7.28 eV above the valence-band top and 0.45 eV below the conduction-band bottom.", "Counting from the valence-band top, the study from r²SCAN's energies, in the same gap, has (+1/0) at 4.21 eV; (0/−1) at 4.53 eV; (−1/−2) at 6.19 eV; (−2/−3) at 7.19 eV. Not all of that study's levels are settled.", "At a charge of +1, it has 1 C at 1.86 Å, where O had 1 C at 1.28 Å, and lies 0.6 Å off the site. At a charge of 0, with one unpaired electron and 54% of the atoms' spin on one C, it has 1 C at 2.56 Å, 2 Y at 2.80 to 2.82 Å and 4 O at 3.05 to 3.12 Å, where O had 1 C at 1.28 Å, 2 O at 2.20 Å and 2 Y at 2.55 Å, and lies 1.0 Å off the site. At a charge of −1, it has 2 Y at 2.74 Å, 6 O at 3.00 to 3.30 Å and 2 C at 3.24 to 3.27 Å, where O had 1 C at 1.28 Å, 4 O at 2.20 to 3.37 Å and 2 Y at 2.55 Å (of which 1 C is now 3.51 Å away), and lies 1.1 Å off the site, and one C atom has moved 1.2 Å away from the defect's site. At a charge of −2, with one unpaired electron and 63% of the atoms' spin on one C, it has 2 Y at 2.68 Å and 5 O at 3.01 to 3.25 Å, where O had 1 C at 1.28 Å, 3 O at 2.20 to 3.37 Å and 2 Y at 2.55 Å (of which 1 C is now 3.43 Å away), and lies 0.8 Å off the site, and one C atom has moved 1.7 Å away from the defect's site. At a charge of −3, it has 2 Y at 2.68 Å, 5 O at 2.99 to 3.24 Å and 1 C at 3.26 Å, where O had 1 C at 1.28 Å, 2 O at 2.20 to 3.38 Å and 2 Y at 2.55 Å (of which 1 C is now 3.48 Å away), and lies 1.0 Å off the site, and one C atom has moved 1.7 Å away from the defect's site.", "At a charge of −3 at least one starting structure didn't settle, or rearranged the whole cell, and is left out.", "The charge 0 is stable by only 0.06 eV, which is within this method's error, so it may not be stable at all. HSE06 often makes so wide a gap too narrow, by a few tenths of an eV or, in the widest, by over 2 eV, so levels may lie further from one edge or both than is given, and one just inside the true gap may be missed."], "on_the_method": {"known_error": "Twenty donors' levels were 0.13 eV from measured ones on average, but the eight deeper than 0.1 eV were 0.3 off and the worst 1.2."}}, "run_times": {"this_property": ["Our DFT code, r²SCAN single point (28 atoms, 3×3×3 k-mesh): 11 s on 4 vCPUs (AMD EPYC).", "Our DFT code, HSE06 single point with band energies (28 atoms, 3×3×3 k-mesh, bands at 3 k-points): 75 s on 16 vCPUs (AMD EPYC).", "Our DFT code, r²SCAN single point with band energies (28 atoms, 4×4×4 k-mesh, bands at 4 k-points): 17 s on 4 vCPUs (AMD EPYC).", "Our DFT code, r²SCAN DFPT Γ-point phonons, permittivity and Born charges with their ground state (28 atoms, 3×3×3 k-mesh, further k-points of its own for the field's response): 43 s on 16 vCPUs (AMD EPYC).", "pydefect, finite-size charge corrections, 25 runs: 2 to 3 s each on 4 vCPUs, summing to 55 s.", "Its runs, timed or not, include those on the perfect crystal, and the semilocal search for the defect's structures."]}}